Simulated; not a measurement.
{"formula": "Ba3Pd4Au4", "space_group": "I-43m", "property": "relaxed structure and formation energy", "method": {"name": "r²SCAN", "program": "dft", "known_error": "On alloys and other crystals with few anions or none in our tests, it missed measured formation enthalpies by 0.05 eV per atom and volumes by 1.5% on average. Its competing phases and elements may have used any of our builds. Put on one zero, their energies agreed within 0.13 meV per atom in nine of ten, but about one magnetic run in fifty ended in another state."}, "notes": ["A learned potential took the relaxation's first steps, and DFT finished it. No distortion of lower symmetry was looked for, except any that an order of spins or orbitals brings, so the crystal may be unstable against one.", "The values with spin–orbit coupling rest on a further run, with no atom moved. All the others leave it out.", "The hull is built from a list of measured and predicted phases of these elements, in the same method. Most of those were relaxed by a learned potential and then loosely by DFT, which in a few left the potential's cell as it was.", "In our tests the cohesive energies of 22 transition metals missed by 0.4 eV per atom on average, and a compound carries its elements' errors in proportion.", "The states at the Fermi level are averaged over about 0.1 eV.", "The formation energy is relative to bcc Ba, fcc Pd (ferromagnetic in r²SCAN, unlike the real metal; the moments lower that metal by about 10 meV per Pd atom) and fcc Au.", "Our list of phases has no other structure of this formula, so none was compared."], "values": {"formation_energy_eV_per_atom": -0.615, "energy_above_hull_meV_per_atom": 62, "cohesive_energy_eV_per_atom": 3.91, "band_gap_eV": 0.0, "states_at_fermi_level_per_eV_per_atom": 0.15, "unenhanced_sommerfeld_coefficient_mJ_per_K2_per_mol_of_atoms": 0.35, "density_g_per_cm3": 9.74, "volume_Å3_per_atom": 25.21, "magnetic_order": "none", "formation_energy_with_spin_orbit_eV_per_atom": -0.61, "band_gap_with_spin_orbit_eV": 0.0, "states_at_fermi_level_with_spin_orbit_per_eV_per_atom": 0.16, "dimensions_of_bonding": 3, "is_polar": false, "nearest_neighbours_Å": {"Pd–Au": 2.61, "Ba–Au": 3.38}, "neighbours": {"Ba": "8 Au (4 at 3.38 and 4 at 3.87 Å), 4 Pd at 3.42 Å and 4 Ba at 4.11 Å", "Pd": "4 Au (1 at 2.61 and 3 at 2.76 Å), 3 Pd at 2.76 Å and 3 Ba at 3.42 Å", "Au": "4 Pd (1 at 2.61 and 3 at 2.76 Å) and 6 Ba (3 at 3.38 and 3 at 3.87 Å)"}, "lowest_mixture_of_other_formulas": [{"formula": "BaPd2Au", "space_group": "R-3m", "share_of_atoms": 0.727, "formation_energy_eV_per_atom": -0.626, "structure_is_by_analogy": true}, {"formula": "BaAu2", "space_group": "P6/mmm", "share_of_atoms": 0.273, "formation_energy_eV_per_atom": -0.816, "structure_is_from": "the Materials Project"}], "energy_above_that_mixture_meV_per_atom": 62}, "structure": {"cell": {"a": 8.216}, "sites": [["Ba", "6b", 0, 0.5, 0.5], ["Pd", "8c", 0.1187, 0.1187, 0.1187], ["Au", "8c", 0.3019, 0.3019, 0.3019]], "relaxed_in": "r²SCAN", "before_relaxation": {"source": "a calculated one from the Alexandria database", "space_group": "I-43m", "cell": {"a": 8.307}, "sites": [["Ba", "6b", 0, 0.5, 0.5], ["Pd", "8c", 0.1186, 0.1186, 0.1186], ["Au", "8c", 0.3017, 0.3017, 0.3017]]}}, "notes_on_the_results": {"notes": ["No lower state came from starting with parallel spins.", "It has no gap, as the valence and conduction bands overlap, by at least 0.57 eV.", "With spin–orbit coupling it has no gap, as the valence and conduction bands overlap by at least 0.53 eV. Without it there is none, as they overlap by at least 0.57 eV. The two overlaps come from different k-points, so a change in them needn't all be the coupling's."]}, "run_times": {"relaxation_and_ground_state": ["The learned potential PET-MAD, first guess at the structure, which DFT may not use (11 atoms): 10 s on 4 vCPUs (AMD EPYC).", "r²SCAN single point, 5 runs (11 atoms): from 17 s (5×5×5 k-mesh, light settings) to 33 s (7×7×7 k-mesh) on 4 vCPUs (Intel Xeon), summing to 1.9 min.", "r²SCAN relaxation (11 atoms, 6×6×6 k-mesh, 5 steps): 12 s on 16 vCPUs (Intel Xeon).", "r²SCAN single point with band energies, 3 runs (11 atoms, 6×6×6 k-mesh): from 28 s (bands at 12 k-points) to 36 s (bands at 47 k-points) on 4 vCPUs (Intel Xeon), summing to 93 s.", "r²SCAN single point with band energies (11 atoms, 6×6×6 k-mesh, bands at 132 k-points): 31 s on 16 vCPUs (Intel Xeon).", "r²SCAN single point with density of states (11 atoms, 4×4×4 k-mesh, 8×8×8 k-mesh for the density of states): 28 s on 4 vCPUs (Intel Xeon).", "r²SCAN+SOC single point with density of states (11 atoms, 4×4×4 k-mesh, 8×8×8 k-mesh for the density of states): 46 s on 16 vCPUs (Intel Xeon).", "r²SCAN+SOC single point with band energies (11 atoms, 4×4×4 k-mesh, bands at 6 k-points): 16 s on 16 vCPUs (Intel Xeon).", "Together these used 44 vCPU-minutes."]}}